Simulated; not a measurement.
{"formula": "MgTiPdPt", "space_group": "F-43m", "property": "Bader charges", "method": {"name": "r²SCAN, with Bader's analysis of the density", "program": "our DFT code", "known_error": "In our tests on over 100 crystals, our DFT code's and VASP's mean charges of an element differed by 0.01 e in the median, and by about 0.3 e at most, in perchlorates, where our DFT code's match a calculation with all the electrons."}, "notes": ["A Bader charge is not an oxidation state: in a salt it's usually smaller, and in an alloy it also counts how the atoms share the space.", "Our own script averages the atoms' charges, and gives any maximum of the density on a bond between two like atoms of a non-metal or metalloid to those atoms.", "Electrons between the atoms, as in an electride, count as an atom's unless the density has a maximum there.", "The values leave out spin–orbit coupling."], "values": {"mean_charges_e": {"Mg": 1.6, "Ti": 1.57, "Pd": -1.19, "Pt": -1.98}, "mean_basin_volumes_Å3": {"Mg": 5.1, "Ti": 9.8, "Pd": 21.2, "Pt": 26.1}}, "structure": {"cell": {"a": 6.292}, "sites": [["Mg", "4a", 0, 0, 0], ["Ti", "4b", 0.5, 0.5, 0.5], ["Pd", "4c", 0.25, 0.25, 0.25], ["Pt", "4d", 0.75, 0.75, 0.75]], "relaxed_in": "r²SCAN", "starting_structure": "a calculated one from the Alexandria database"}, "ground_state": {"method": "r²SCAN", "program": "our DFT code", "energy_above_hull_meV_per_atom": 60, "magnetic_order": "none"}, "run_times": {"this_property": ["Our DFT code, r²SCAN single point with Bader charges (4 atoms, 15×15×15 k-mesh): 9 s on 4 vCPUs (AMD EPYC)."]}}